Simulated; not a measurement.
{"formula": "AgIO3", "space_group": "Pbca", "property": "relaxed structure and ground state", "method": {"name": "vdW-DF-cx", "program": "VASP 6.6.1", "in_general": "The crystal is relaxed with density functional theory in VASP, a plane-wave PAW code, using vdW-DF-cx, a nonlocal van der Waals functional, with spin. DFT starts from a learned potential's guess (PET-MAD or PET-OMat) where that lies near the starting structure, and from the starting structure too where the guess goes far. A few collinear magnetic orders are tried wherever a moment survives, and the relaxation keeps the starting symmetry unless such an order lowers it. All this is at 0 K, for perfectly ordered crystals, without zero-point energy, spin–orbit coupling or a Hubbard U. VASP gives the energies, forces and stresses, and our own optimiser moves the atoms and the cell, with the stress corrected for the finite cutoff."}, "structure": {"cell": {"a": 5.407, "b": 7.328, "c": 15.103}, "sites": [["Ag", "8c", 0.2369, 0.151, 0.21], ["I", "8c", 0.2242, 0.5993, 0.9204], ["O", "8c", 0.0126, 0.7017, 0.4159], ["O", "8c", 0.0204, 0.578, 0.0867], ["O", "8c", 0.1773, 0.1001, 0.8033]], "relaxed_in": "vdW-DF-cx", "starting_structure": "a calculated one from the Materials Project", "before_relaxation": {"space_group": "Pca2_1", "cell": {"a": 15.531, "b": 7.364, "c": 5.798}, "sites": [["Ag", "4a", 0.2039, 0.096, 0], ["Ag", "4a", 0.2084, 0.6339, 0.0308], ["I", "4a", 0.0837, 0.8596, 0.5249], ["I", "4a", 0.0894, 0.3648, 0.4359], ["O", "4a", 0.0824, 0.1827, 0.216], ["O", "4a", 0.0825, 0.5629, 0.2411], ["O", "4a", 0.0895, 0.0592, 0.7165], ["O", "4a", 0.0985, 0.6749, 0.7354], ["O", "4a", 0.1958, 0.867, 0.4099], ["O", "4a", 0.2065, 0.3626, 0.4809]]}}, "values": {"volume_Å3_per_atom": 14.96, "density_g_per_cm3": 6.28, "formation_energy_eV_per_atom": -0.328, "band_gap_eV": 2.19, "least_direct_gap_eV": 2.21, "magnetic_order": "none"}, "notes_on_the_results": {"notes": ["Relaxed AgIO₃: space group Pbca, 40 atoms in the primitive cell, 14.96 Å³ per atom, 6.28 g/cm³", "The crystal began in space group Pca2_1 with 40 atoms in the primitive cell, and ended within 0.03 Å of this higher symmetry.", "Neighbours: Ag has 6 O (4 at 2.33 to 2.36 and 2 at 2.91 to 3.01 Å) and 2 Ag at 2.96 Å [2 more O at 3.41 Å]. I has 3 O (2 at 1.85 and 1 at 1.86 Å) [IO₃ trigonal pyramid]. O1 has 1 I at 1.85 Å and 1 Ag at 2.36 Å (I–O–Ag 120°). O2 has 1 I at 1.86 Å and 1 Ag at 2.34 Å (I–O–Ag 127°). O3 has 1 I at 1.85 Å and 4 Ag (2 at 2.33 to 2.36 and 2 at 2.91 to 3.01 Å).", "The strongest bonds, judged by their lengths, form layers, and the shortest contact between those is I–O at 2.75 Å.", "DFT ends in this structure both from the starting structure and from a learned potential's guess.", "Formation energy: −0.328 eV per atom, from fcc Ag (space group Fm-3m), solid I₂ (space group Cmce) and O₂ molecules.", "Magnetism: no moments survive from a start with parallel spins.", "Band gap (vdW-DF-cx): 2.19 eV, indirect, from a point near k = (0, 0.22, 0) to Γ. At their nearest, the two edges' k-points lie 0.19 Å⁻¹ apart. The least direct gap is 2.21 eV, at Γ. Here k is in the reciprocal axes of the conventional cell."]}, "run_times": {"this_calculation": ["The learned potential PET-MAD, first guess at the structure, which DFT may not use (40 atoms): 17 s on 4 vCPUs (AMD EPYC).", "VASP, vdW-DF-cx single point, 2 runs (40 atoms, 8 k-points, spin-polarised, light settings): 4.2 to 6.5 min each on 32 vCPUs.", "The learned potential PET-OMat, finite-difference Hessian to precondition DFT's relaxation, 5 runs (40 atoms): 12 to 17 s each on 4 vCPUs (AMD EPYC), summing to 70 s.", "VASP, vdW-DF-cx relaxation, 5 runs (40 atoms): from 6.3 min (8 k-points, 3 steps) to 22 min (8 k-points, 10 steps) on 32 vCPUs, summing to 70 min.", "VASP, vdW-DF-cx single point with band energies (40 atoms, 18 k-points, bands at 59 k-points): 17 min on 32 vCPUs (AMD EPYC).", "Together these used 52 vCPU-hours."]}}